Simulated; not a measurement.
{"formula": "CoMn2TiO6", "space_group": "R3", "property": "phonon spectrum", "method": {"name": "harmonic phonons by finite displacements in r²SCAN+U", "program": "The DFT code for the forces and phonopy 4.13 for the interpolation, with our own scripts for the force constants and sums", "known_error": "In our tests of r²SCAN on magnetic insulators, mostly with a U, the highest optical frequency at Γ, without any longitudinal shift, was typically 1% from the measured one and at worst 35% (17 crystals), and the entropy, which lacks the spins' part, up to 22% too low (4)."}, "notes": ["The force constants are from frozen waves at 4 distinct wavevectors, on a superlattice that is at least 10 Å across.", "The LO–TO splitting is from Born charges and ε∞ found by perturbation theory with PBEsol+U, on the crystal as relaxed in PBEsol+U, with a U of 3.32 eV on Co and 3.9 eV on Mn, so the longitudinal modes and the highest frequency are less sure than the rest.", "The optical frequencies at Γ are without the shift of the longitudinal modes.", "The sums over the modes are given whether or not the crystal survives to each temperature, and leave out anharmonicity, thermal expansion and the spins' part.", "The forces are those of its calculated ferrimagnetic order at 0 K.", "An instability between the calculated wavevectors could be missed, as could a weak one to a uniform strain.", "The Debye temperature is that of a Debye spectrum with the same mean frequency, and can lie far from the usual one, which rests on the sound waves.", "The dispersion's lines are in the reciprocal axes of the conventional cell, and run from Γ up to the wave that doubles the primitive cell. A point with * is interpolated, which is least sure for the lowest branches, and can make a real mode imaginary. At ζ = 0 the longitudinal modes have their shift for that direction.", "Wavevectors q are in the reciprocal axes of the conventional cell.", "The remaining notes are on the crystal's structure and ground state.", "In our tests on oxides, the gap in r²SCAN with a U missed measured ones by 0.5 eV on average, and was about as often too wide as too narrow.", "r²SCAN+U can choose the wrong magnetic order, or give one to a crystal that really has none."], "structure": {"cell": {"a": 5.05, "c": 14.022}, "sites": [["Co", "3a", 0, 0, 0], ["Mn", "3a", 0, 0, 0.2069], ["Mn", "3a", 0, 0, 0.7183], ["Ti", "3a", 0, 0, 0.5129], ["O", "9b", 0.0223, 0.3775, 0.7852], ["O", "9b", 0.0382, 0.6936, 0.2741]], "relaxed_in": "r²SCAN+U (U = 2.3 eV on Co, 1.7 eV on Mn and 1.4 eV on Ti)", "starting_structure": "a calculated one from the Alexandria database"}, "values": {"has_imaginary_modes": false, "highest_frequency_cm-1": 676, "optical_frequencies_at_gamma_cm-1": [160, 194, 210, 210, 225, 225, 264, 266, 266, 325, 325, 376, 376, 376, 379, 448, 448, 451, 451, 488, 507, 507, 511, 542, 591, 591, 668], "highest_longitudinal_frequency_at_gamma_cm-1": 670, "frequencies_at_zone_boundary_cm-1": {"q = (0, 0, 3/2)": [106, 106, 145, 145, 155, 208, 213, 244, 244, 262, 283, 283, 335, 335, 345, 368, 371, 371, 429, 429, 466, 466, 496, 538, 538, 538, 562, 562, 627, 670], "q = (1/2, 0, 1/2)": [121, 131, 133, 151, 167, 185, 216, 223, 228, 269, 281, 297, 310, 326, 331, 357, 369, 400, 431, 443, 465, 483, 490, 512, 526, 545, 570, 593, 642, 676], "q = (0, 1/2, 1)": [125, 140, 146, 152, 167, 184, 194, 220, 231, 264, 280, 294, 321, 328, 334, 353, 374, 392, 427, 444, 453, 474, 510, 527, 532, 536, 579, 586, 627, 671]}, "dispersion_cm-1": {"(ζ, 0, 0)": {"ζ = 0": [0, 0, 0, 160, 194, 210, 212, 225, 227, 264, 266, 267, 325, 350, 376, 376, 376, 379, 448, 450, 451, 488, 500, 507, 511, 542, 582, 591, 629, 668], "ζ = 3/4*": [98, 121, 147, 160, 176, 193, 202, 222, 238, 257, 277, 286, 320, 332, 354, 358, 371, 392, 429, 441, 467, 471, 504, 517, 534, 549, 554, 584, 627, 671], "ζ = 3/2": [125, 140, 146, 152, 167, 184, 194, 220, 231, 264, 280, 294, 321, 328, 334, 353, 374, 392, 427, 444, 453, 474, 510, 527, 532, 536, 579, 586, 627, 671]}, "(ζ, ζ, 0)": {"ζ = 0": [0, 0, 0, 160, 194, 210, 212, 225, 227, 264, 266, 267, 325, 350, 376, 376, 376, 379, 448, 450, 451, 488, 500, 507, 511, 542, 582, 591, 629, 668], "ζ = 1/3*": [129, 140, 145, 159, 168, 178, 195, 216, 225, 260, 295, 304, 316, 326, 345, 356, 368, 388, 424, 447, 452, 481, 487, 509, 539, 555, 562, 593, 638, 675], "ζ = 1/2": [125, 140, 146, 152, 167, 184, 194, 220, 231, 264, 280, 294, 321, 328, 334, 353, 374, 392, 427, 444, 453, 474, 510, 527, 532, 536, 579, 586, 627, 671]}, "(0, 0, ζ)": {"ζ = 0": [0, 0, 0, 160, 210, 210, 225, 225, 240, 266, 266, 279, 325, 325, 376, 376, 376, 380, 448, 448, 451, 451, 493, 507, 507, 526, 591, 591, 602, 670], "ζ = 3/4*": [64, 64, 126, 159, 176, 182, 233, 239, 239, 274, 274, 276, 328, 333, 358, 369, 376, 381, 427, 439, 461, 466, 494, 516, 519, 533, 577, 584, 614, 671], "ζ = 3/2": [106, 106, 145, 145, 155, 208, 213, 244, 244, 262, 283, 283, 335, 335, 345, 368, 371, 371, 429, 429, 466, 466, 496, 538, 538, 538, 562, 562, 627, 670]}}, "density_of_states": {"bin_width_cm-1": 40, "percent_of_modes": [0, 1, 3, 9, 8, 9, 7, 5, 11, 8, 4, 9, 7, 7, 7, 3, 4]}, "mean_frequency_cm-1": 362, "mean_frequency_by_element_cm-1": {"Co": 195, "Mn": 266, "Ti": 308, "O": 430}, "debye_temperature_of_the_mean_frequency_K": 694, "widest_gap_cm-1": 25, "branch_groups": [{"branches": 18, "range_cm-1": [0, 400], "kinetic_energy_percent": {"O": 41, "Mn": 29, "Co": 16, "Ti": 14}}, {"branches": 11, "range_cm-1": [422, 643], "kinetic_energy_percent": {"O": 87}}, {"branches": 1, "range_cm-1": [668, 676], "kinetic_energy_percent": {"O": 95}}], "zero_point_energy_meV_per_atom": 67.2, "vibrational_free_energy_meV_per_atom": {"50 K": 67, "100 K": 66, "200 K": 59, "298 K": 45, "600 K": -35, "1000 K": -196}, "vibrational_entropy_J_per_K_mol_atoms": {"50 K": 0.6, "100 K": 3.2, "200 K": 10.5, "298 K": 17.4, "600 K": 32.4, "1000 K": 44.6}, "isochoric_heat_capacity_J_per_K_mol_atoms": {"50 K": 1.7, "100 K": 6.6, "200 K": 14.8, "298 K": 19.1, "600 K": 23.2, "1000 K": 24.3}, "isochoric_specific_heat_at_298_K_J_per_g_K": 0.611, "mean_on_site_force_constant_N_per_m": {"Co": 153, "Mn": 286, "Ti": 326, "O": 193}, "rms_displacement_along_one_axis_at_298_K_Å": {"Co": 0.071, "Mn": 0.066, "Ti": 0.064, "O": 0.074}, "rms_displacement_along_one_axis_at_0_K_Å": {"Co": 0.041, "Mn": 0.039, "Ti": 0.039, "O": 0.054}, "rms_displacement_by_axis_at_298_K_Å": {"Co": {"c": 0.079, "perpendicular to c": 0.068}, "Mn": {"c": 0.067, "perpendicular to c": 0.065}, "Ti": {"c": 0.067, "perpendicular to c": 0.063}, "O": {"c": 0.078, "perpendicular to c": 0.072}}}, "ground_state": {"method": "r²SCAN+U", "program": "dft", "energy_above_hull_meV_per_atom": 38, "magnetic_order": "ferrimagnetic"}, "notes_on_the_results": {"notes": ["The zone's boundary is listed only where a wave doubles the cell. The softest mode there has 34% of its kinetic energy on O, 33% on Mn and 25% on Ti, and moves the atoms mostly perpendicular to c."]}, "run_times": {"this_property": ["r²SCAN+U single point, 93 runs (spin-polarised): from 22 s (10 atoms, 8×8×8 k-mesh) to 4.6 min (20 atoms, 256 k-points) on 16 vCPUs, summing to 2.7 h.", "PBEsol+U single point, 6 runs (10 atoms, spin-polarised): from 3 s (98 k-points) to 41 s (8×8×8 k-mesh) on 4 vCPUs, summing to 80 s.", "PBEsol+U search for the lowest filling of the orbitals, 2 runs (10 atoms, spin-polarised, light settings): 3 s (3×3×3 k-mesh) and 11 s (25 k-points) on 4 vCPUs (AMD EPYC).", "PBEsol+U relaxation (10 atoms, 200 k-points, spin-polarised, 7 steps): 12 s on 16 vCPUs (AMD EPYC).", "PBEsol+U single point with band energies (10 atoms, 432 k-points, bands at 248 k-points, spin-polarised): 20 s on 16 vCPUs (Intel Xeon).", "PBEsol+U single point with band energies, 2 runs (10 atoms, 432 k-points, spin-polarised): 11 s (bands at 30 k-points) and 12 s (bands at 47 k-points) on 4 vCPUs (AMD EPYC).", "PBEsol+U DFPT permittivity and Born charges with their ground state (10 atoms, 6×6×6 k-mesh, further k-points of its own for the field's response, spin-polarised): 2.9 min on 16 vCPUs (Intel Xeon).", "phonopy, phonon spectrum and thermal properties from given force constants (10 atoms): 4 s on 4 vCPUs (AMD EPYC).", "phonopy, phonon density of states from given force constants (10 atoms): 3 s on 4 vCPUs (AMD EPYC).", "phonopy, phonon dispersion from given force constants (10 atoms): 2 s on 4 vCPUs (AMD EPYC).", "Together these used 44 vCPU-hours."]}}